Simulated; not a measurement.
{"formula": "Sc4CoTe", "space_group": "P2_1/m", "property": "magnetic ground state among collinear orders", "method": {"name": "r²SCAN", "program": "dft", "known_error": "On metals of V to Ni other than oxides and halides in our tests, it told rightly whether a magnet has a net moment or is an antiferromagnet in 82 of 96, made strong magnets' net moments 14% too large on average, and gave moments to 13 of 22 that have no magnetic order. Its competing phases and elements may have used any of our builds. Put on one zero, their energies agreed within 0.13 meV per atom in nine of ten, but about one magnetic run in fifty ended in another state."}, "notes": ["The moments are spins alone, and a site's is that within a sphere whose radius is about 0.4 of its atom's shortest bond.", "A label such as Sc1 counts that element's sites, in the structure's order.", "The values with spin–orbit coupling rest on a further run, with no atom moved and the spins started along c. All the others leave it out.", "Plain r²SCAN's moments in the antiferromagnetic metals that we tested were about right where the measured ones are large, but 1 to 2 μB too high where those are about 2 μB or less. Plain r²SCAN also gives moments, small or large, to many metals that have no magnetic order."], "caution": "Some of these results are doubtful; see the notes after them.", "structure": {"cell": {"a": 5.546, "b": 6.063, "c": 8.085, "beta": 109.8}, "sites": [["Sc", "2e", 0.1594, 0.25, 0.0958], ["Sc", "2e", 0.7105, 0.25, 0.6199], ["Sc", "4f", 0.3095, 0.5007, 0.8077], ["Co", "2e", 0.6991, 0.25, 0.9257], ["Te", "2e", 0.1496, 0.25, 0.4582]], "relaxed_in": "r²SCAN", "starting_structure": "a calculated one from the Alexandria database"}, "values": {"magnetic_order": "antiferromagnetic", "kind_of_order_is_decided_in_this_method": false, "net_moment_μB_per_formula_unit": 0.0, "site_moments_μB": {"Sc1": [0.07, -0.07], "Sc2": [0.08, -0.08], "Co": [0.3, -0.3]}, "with_spin_orbit": {"sizes_of_spin_moments_μB": {"Co": 0.29}}, "without_it_on_the_same_k_points": {"sizes_of_spin_moments_μB": {"Co": 0.3}}, "list_of_orders": [{"order": "the ground state's order (spins opposed in all of the Co–Co pairs at 4.16 Å)", "energy_meV_per_magnetic_atom": -3.3}, {"order": "no moments", "energy_meV_per_magnetic_atom": 0}]}, "ground_state": {"method": "r²SCAN", "program": "dft", "energy_above_hull_meV_per_atom": 61}, "notes_on_the_results": {"notes": ["By their coarse meshes of k-points, the list's energies can be several meV off.", "The magnetic order is undecided, since the lowest states are too close to rank with confidence. The values are for one of them. Spins are opposed in all of the Co–Co pairs at 4.16 Å and in all at 4.36 Å. The spins form alternating (010) layers, 3.0 Å apart. Only some starts reach its moments, and DFT often gives such a metal moments that the real one lacks, so this one's may not be real.", "This is the lowest state found from eight collinear starts. The list's distances and energies, per Co, are from rougher runs with fewer k-points, on the structure relaxed from parallel spins. With the two compared states relaxed and with the full k-points, this state lies 3.2 meV per Co below the state without moments."]}}